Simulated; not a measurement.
{"formula": "CuNbO3", "space_group": "P2_1/c", "property": "electric field gradients and quadrupole couplings", "method": {"name": "r²SCAN", "program": "dft", "known_error": "In our tests on 74 crystals, 83 quadrupole couplings of various elements lay typically 10% from the measured ones, and within 25% four times in five, though small ones can be far off."}, "notes": ["The gradients are for atoms at rest. Vzz is the tensor's principal value of largest size. A coupling is the size of eQVzz/h, for the isotope's tabulated quadrupole moment Q (Stone, IAEA, INDC(NDS)-0833, 2021). A site's number counts its element's sites in the structure's order.", "The remaining notes are on the crystal's structure and ground state.", "A real form can lie above another if it is made at high pressure or temperature. DFT can also misrank two forms, as r²SCAN puts rutile above anatase, and hcp Co above bcc.", "r²SCAN binds monovalent Cu in oxides too weakly against divalent Cu and the metal, by about 0.1 eV for each Cu atom in our test against measurement. So it makes Cu₂O unstable against CuO and Cu, though the real one is stable.", "r²SCAN puts Cu's and Ag's filled d levels too high, so such a compound's gap is typically 0.8 to 1.5 eV too narrow, and can close."], "caution": "Some of these results are doubtful; see the notes after them.", "structure": {"cell": {"a": 5.65, "b": 5.115, "c": 7.685, "beta": 95.34}, "sites": [["Cu", "4e", 0.2401, 0.2302, 0.0026], ["Nb", "4e", 0.2584, 0.7321, 0.2815], ["O", "4e", 0.0527, 0.0646, 0.8079], ["O", "4e", 0.2469, 0.6215, 0.0056], ["O", "4e", 0.437, 0.0549, 0.1917]], "relaxed_in": "r²SCAN", "starting_structure": "a calculated one from the Open Quantum Materials Database"}, "values": {"sites": {"Cu": {"Vzz_1e21_V_per_m2": 6.5, "asymmetry": 0.13, "Vzz_axis": "at 88° to its shortest bond (to O)", "isotope": "63Cu", "quadrupole_coupling_size_MHz": 34.6, "highest_NQR_line_MHz": 17.3}, "Nb": {"Vzz_1e21_V_per_m2": 5.03, "asymmetry": 0.86, "isotope": "93Nb", "quadrupole_coupling_size_MHz": 38.9, "highest_NQR_line_MHz": 6.08}, "O1": {"Vzz_1e21_V_per_m2": -3.18, "asymmetry": 0.7, "isotope": "17O", "quadrupole_coupling_size_MHz": 1.97, "highest_NQR_line_MHz": 0.547}, "O2": {"Vzz_1e21_V_per_m2": -2.47, "asymmetry": 0.94, "isotope": "17O", "quadrupole_coupling_size_MHz": 1.53, "highest_NQR_line_MHz": 0.409}, "O3": {"Vzz_1e21_V_per_m2": -3.2, "asymmetry": 0.44, "isotope": "17O", "quadrupole_coupling_size_MHz": 1.98, "highest_NQR_line_MHz": 0.575}}}, "ground_state": {"method": "r²SCAN", "program": "dft", "energy_above_hull_meV_per_atom": 73, "magnetic_order": "none"}, "notes_on_the_results": {"notes": ["Among the atoms of Cu, Vzz lies along 2 different directions.", "By Löwdin's projections, Cu's d orbitals hold 9.70 electrons, and dxy + dx²−y² − (dxz + dyz)/2 − dz² is −0.11, with z along the axis of Vzz. These counts move charge from anions to cations, so they compare only between sites with like neighbours, and to about 0.03 electron. A positive imbalance makes Vzz more positive, but uneven p orbitals, which aren't counted, often outweigh it.", "Where the asymmetry is near 1, Vzz's sign and axis say little.", "The remaining notes are on the crystal's structure and ground state.", "Another structure of this formula, a measured one (COD 1530352) in space group C2/m, lies 41 meV per atom below the crystal."]}, "run_times": {"this_property": ["r²SCAN single point with electric field gradients (20 atoms, 168 k-points): 11 s on 16 vCPUs (AMD EPYC).", "r²SCAN single point (20 atoms, 168 k-points): 18 s on 16 vCPUs (AMD EPYC).", "Together these used 7.7 vCPU-minutes."]}}